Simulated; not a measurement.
{"formula": "Rh2Ge", "space_group": "Pnma", "property": "relaxed structure and formation energy", "method": {"name": "r²SCAN", "program": "dft", "known_error": "On alloys and other crystals with few anions or none in our tests, it missed measured formation enthalpies by 0.05 eV per atom and volumes by 1.5% on average."}, "notes": ["A learned potential took the relaxation's first steps, and DFT finished it. No distortion of lower symmetry was looked for, except any that an order of spins or orbitals brings, so the crystal may be unstable against one.", "The hull is built from a list of measured and predicted phases of these elements, in the same method. Most of those were relaxed by a learned potential and then loosely by DFT, which in a few left the potential's cell as it was.", "In our tests the cohesive energies of 22 transition metals missed by 0.4 eV per atom on average, and a compound carries its elements' errors in proportion.", "The states at the Fermi level are averaged over about 0.1 eV.", "A label such as Rh1 counts that element's sites, in the structure's order.", "The formation energy is relative to fcc Rh and diamond Ge."], "structure": {"cell": {"a": 5.495, "b": 4.009, "c": 7.575}, "sites": [["Rh", "4c", 0.0301, 0.25, 0.2035], ["Rh", "4c", 0.1618, 0.25, 0.5695], ["Ge", "4c", 0.2149, 0.25, 0.8951]], "relaxed_in": "r²SCAN", "before_relaxation": {"source": "a measured one from the Crystallography Open Database", "space_group": "Pnma", "cell": {"a": 5.44, "b": 4, "c": 7.57}, "sites": [["Rh", "4c", 0.029, 0.25, 0.207], ["Rh", "4c", 0.163, 0.25, 0.571], ["Ge", "4c", 0.213, 0.25, 0.895]]}}, "values": {"formation_energy_eV_per_atom": -0.468, "energy_above_hull_meV_per_atom": 0, "cohesive_energy_eV_per_atom": 5.39, "band_gap_eV": 0.0, "states_at_fermi_level_per_eV_per_atom": 0.79, "unenhanced_sommerfeld_coefficient_mJ_per_K2_per_mol_of_atoms": 1.87, "density_g_per_cm3": 11.08, "volume_Å3_per_atom": 13.91, "magnetic_order": "none", "dimensions_of_bonding": 3, "is_polar": false, "nearest_neighbours_Å": {"Rh–Ge": 2.47}, "neighbours": {"Rh1": "5 Ge (2 at 2.53, 1 at 2.55 and 2 at 2.84 Å) and 8 Rh at 2.81 to 2.89 Å", "Rh2": "5 Ge (4 at 2.47 to 2.49 and 1 at 3.05 Å) and 8 Rh at 2.81 to 2.89 Å", "Ge": "10 Rh at 2.47 to 3.05 Å"}, "shortest_distances_of_other_pairs_Å": {"Ge–Ge": 3.48}, "lowest_mixture_of_other_formulas": [{"formula": "Rh3Ge2", "space_group": "P-3m1", "share_of_atoms": 0.833, "formation_energy_eV_per_atom": -0.516, "structure_is_by_analogy": true}, {"formula": "Rh", "share_of_atoms": 0.167}], "energy_above_that_mixture_meV_per_atom": -38}, "measured": ["Measured at an unlisted temperature: a = 5.440 Å, b = 4.000 Å and c = 7.570 Å (Wyckoff, Crystal Structures, volume 1, 1963; COD 9009208). The relaxed volume is 1.3% larger. In the measured cell, the relaxed fractional coordinates put every atom within 0.03 Å of its measured place.", "Measured: density 11.2 g/cm³ (calculated from X-ray cell).", "Measured: density 11.4 g/cm³ (PbCl2 type, pycnometry).", "Measured: density 11.2 g/cm³ (PbCl2 type, X-ray).", "Measured: volume 13.73 Å³/atom (diffraction)."], "notes_on_the_results": {"notes": ["Learned potentials relaxed some other structures of this formula and put them higher, and DFT didn't calculate them. The nearest is in space group P6_3/mmc, and is estimated to lie about 95 meV per atom higher.", "The relaxed crystal is itself among the listed phases, one from the Materials Project, and the Materials Project or the COD lists a sample in its space group.", "No lower state came from starting with parallel or opposed spins."]}, "run_times": {"relaxation_and_ground_state": ["r²SCAN single point, 10 runs (12 atoms): from 11 s (200 k-points, light settings) to 2.8 min (200 k-points, spin-polarised, light settings) on 4 vCPUs, summing to 14 min.", "r²SCAN single point, 2 runs (12 atoms, 200 k-points, spin-polarised, light settings): 25 to 26 s each on 16 vCPUs (AMD EPYC).", "r²SCAN relaxation (12 atoms, 240 k-points, 5 steps): 31 s on 16 vCPUs (AMD EPYC).", "r²SCAN single point with band energies (12 atoms, 280 k-points, bands at 250 k-points): 30 s on 16 vCPUs (Intel Xeon).", "Together these used 86 vCPU-minutes."]}}